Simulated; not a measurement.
{"formula": "Sc2Te", "space_group": "Pnma", "property": "dilute substitutional solute", "of": {"solute": "Ni"}, "method": {"name": "r²SCAN supercell, relaxed in a fixed cell and corrected for its strain", "program": "dft", "known_error": "In pure non-magnetic metals, plain r²SCAN missed 22 measured heats of solution by 0.13 eV on average and up to 0.5, 32 changes of volume by 0.6 Å³ and up to 3.8, with transition metals' the worst, and 18 bindings with a vacancy by 0.07 eV and up to 0.2, and all three heats at saturation were 0.3 to 0.7 eV too high; no compound was checked."}, "notes": ["One atom of Ni took the place of one of Te or Sc in a supercell of 108 atoms that repeats every 10.7 Å, and the atoms were relaxed in the fixed cell. Each of nine unlike sites was calculated.", "An element's sites are numbered in the order in which the structure lists them.", "The values leave out spin–orbit coupling."], "values": {"replaces": "Te", "site": ["Te", "4c", 0.4248, 0.25, 0.1435], "heat_of_solution_from_its_element_eV": -0.96, "chemical_potential_of_the_replaced_atom_for_that_heat_from_its_element_eV": -2.72, "heat_of_solution_at_saturation_eV": 0.13, "change_of_volume_Å3_per_solute_atom": -6.9}, "structure": {"cell": {"a": 20.206, "b": 3.945, "c": 10.707}, "sites": [["Sc", "4c", 0.0091, 0.25, 0.1058], ["Sc", "4c", 0.1072, 0.25, 0.8401], ["Sc", "4c", 0.1642, 0.25, 0.5334], ["Sc", "4c", 0.2716, 0.25, 0.2535], ["Sc", "4c", 0.3633, 0.25, 0.5685], ["Sc", "4c", 0.4683, 0.25, 0.8795], ["Te", "4c", 0.1254, 0.25, 0.2764], ["Te", "4c", 0.2351, 0.25, 0.9685], ["Te", "4c", 0.4248, 0.25, 0.1435]], "relaxed_in": "r²SCAN", "starting_structure": "a calculated one from the Materials Project"}, "ground_state": {"method": "r²SCAN", "program": "dft", "energy_above_hull_meV_per_atom": 0, "magnetic_order": "none"}, "notes_on_the_results": {"notes": ["Its heat of solution on Te3 is −0.96 eV, counted from ferromagnetic fcc Ni (space group Fm-3m), so dissolving it gives off heat. That is for the growth of the host that favours the solute most, with a chemical potential, counted from the element at 0 K, of −2.72 eV for Te, in equilibrium with solid Sc₈Te₃ from the Materials Project. The heat would be 0.05 eV on Sc1, 0.06 eV on Te2, 0.22 eV on Te1, 0.71 eV on Sc2, 0.84 eV on Sc3, 0.96 eV on Sc5, 1.67 eV on Sc4 and 1.84 eV on Sc6, in the growth that favours each. So those differences needn't be site preferences. The Ni prefers the site of Te3 to that of Sc1 by 1.08 eV where the host is grown poorest in Te, and the site of Te3 to that of Sc1 by 0.85 eV where it is poorest in Sc. At saturation the heat on Te3 is 0.13 eV, with chemical potentials, counted from the elements at 0 K, of −0.98 eV for Ni and −2.61 eV for Te, in equilibrium with solid Sc₆NiTe₂ from the Materials Project. The higher the heat at saturation, the less dissolves.", "With the Ni on Te3, relaxing moves the nearest atoms: 9 Sc by between 0.29 Å inwards and 0.07 Å outwards. The Ni ends 0.08 Å off the site, and as nearest neighbours has 9 Sc at 2.60 to 3.42 Å. By the cell's stress and the host's bulk modulus, each atom of Ni would shrink the crystal by 6.9 Å³, or 29% of a mean atom's volume. The Ni has next to no moment.", "On Sc1 the Ni would change the volume by −10.3 Å³, ends 0.63 Å off the site, has next to no moment, and has 5 Sc at 2.56 to 2.94 Å and 1 Te at 2.92 Å. On Te2 it would change the volume by −5.3 Å³, has next to no moment, and has 8 Sc at 2.59 to 3.01 Å. On Te1 it would change the volume by −10.0 Å³, has next to no moment, and has 7 Sc at 2.49 to 2.80 Å. On Sc2 it would change the volume by −6.8 Å³, ends 0.94 Å off the site, has a moment of 0.25 μB, and has 5 Sc at 2.64 to 2.68 Å and 1 Te at 2.79 Å.", "No site between the atoms was calculated. Each cell was relaxed again after the Ni had been pushed 0.3 Å off its place, so that no symmetry could hold it. That gained no more than 0.02 eV. A lower form may still have been missed. Zero-point motion and the entropy of vibrations are left out."]}, "run_times": {"this_property": ["Choice of a supercell: 2 s on 16 vCPUs (AMD EPYC).", "r²SCAN single point (36 atoms, 216 k-points): 6.0 min on 4 vCPUs (Intel Xeon Platinum 8124M).", "r²SCAN single point, 16 runs: from 59 s (36 atoms, 216 k-points) to 30 min (108 atoms, 72 k-points, spin-polarised) on 16 vCPUs (AMD EPYC), summing to 2.3 h.", "r²SCAN single point, 4 runs (108 atoms, 72 k-points, spin-polarised): 11 to 36 min each on 32 vCPUs, summing to 1.7 h.", "r²SCAN relaxation in a fixed cell, 45 runs (108 atoms, 8 k-points): from 73 s (4 steps) to 21 min (spin-polarised, 8 steps) on 16 vCPUs (AMD EPYC), summing to 6.2 h.", "Together these used 191 vCPU-hours.", "Its runs, timed or not, include those on the perfect crystal, but not any shared ones behind its elements' energies and its competing phases."]}}